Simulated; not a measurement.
{"material": "amorphous Zr₅₇Ta₂₇Al₁₆ oxide", "family": "optical oxide films and glasses", "design": {"base": "Zr", "second": "Al", "second_percent": 16, "third": "Ta", "third_percent": 27, "fourth": null, "fourth_percent": 0}, "nominal_atomic_percent": {"Al": 5.24, "O": 67.27, "Ta": 8.84, "Zr": 18.66}, "method": "One cell of this glass, which learned potentials quenched from the melt and DFT then relaxed. One cell's values scatter about the glass's. Springs kept the hot anions from pairing. So fast a quench leaves more disorder than a real glass has, and the composition may really crystallise or unmix. VASP then calculated the cells in r²SCAN+rVV10 at one k-point, without spin. A cell counts as relaxed if no force is over 0.15 eV/Å. A learned potential proposes how the ions follow a strain or a field, and directions in which it slides are pinned. That can leave one cell's modulus a fifth too high. The moduli are Voigt's averages, an upper bound. Neighbours are counted within 1.32 times the cation's usual distance to its three nearest anions, and their means are over the cations. The mean bond length averages each kind of bond's median. The formation energy is from the elements' crystals and molecules, whose runs had their own cutoff and k-meshes, with no correction. The electrons' responses are plain r²SCAN's. The spectrum is of independent electrons on a finer mesh, with the empty bands raised by HSE06's shift. Tauc's line is fitted where α is 30,000 to 200,000 per cm, and no gap is given where it ends well below the cells' lowest transitions. The index is at 633 nm, from ε∞ in a finite field, with that spectrum's dispersion.", "check_against_measurements": {"summary": "Against measurements on dense films and bulk glasses of oxides and oxynitrides, this method's mean error, and its root-mean-square error in a change, were: density 1% low and 5% (45 cases); Young's modulus 18% low and 21% (29 cases); index 1% high and 3% (34 cases); dielectric constant κ 3% low and 37% (76 cases); Tauc gap 13% low and 23% (31 cases, and 1 with no value). Over amorphous materials of all sorts, they were 1% high and 2% for 50 bond lengths, and 1% high and 13% for 53 coordination numbers. No formation energy or thermal conductivity was compared.", "properties": {"density": {"bar": "met", "least_change_taken_as_resolved": "12%"}, "Young's modulus": {"bar": "missed, with an error in a change of 21% (23% among films), against a bar of 11% and 64% for predicting no change", "least_change_taken_as_resolved": "26%"}, "refractive index": {"bar": "missed, with an error in a change of 4.1% among films, against a bar of 3.5% and 19% for predicting no change", "least_change_taken_as_resolved": "7%"}, "dielectric constant κ": {"bar": "missed, with an error in a change of 37% (45% among films), against a bar of 15% and 90% for predicting no change", "least_change_taken_as_resolved": "57%"}, "Tauc gap": {"bar": "missed, with an error in a change of 23%, against a bar of 9% and 39% for predicting no change", "least_change_taken_as_resolved": "26%"}, "mean bond length": {"bar": "missed, with an error in a change of 2.7% among films, against a bar of 2% and 22% for predicting no change", "least_change_taken_as_resolved": "4%"}, "mean coordination number": {"bar": "missed, with an error in a change of 13% (15% among films), against a bar of 10% and 69% for predicting no change", "least_change_taken_as_resolved": "17%"}}}, "known_limit": "In the comparison with measurements, five of nine films with much La or Zr had a calculated κ of 1.6 to 1.8 times the measured one, though two of LaLuO₃ had a third too little. So a rise in κ that comes from adding either may not be real.", "atoms_in_the_cell": {"Al": 5, "O": 66, "Ta": 9, "Zr": 18}, "density_g_per_cm3": 6.527, "youngs_modulus_gpa": 145.125, "mean_coordination": 6.531, "mean_bond_length_angstrom": 2.078, "formation_energy_ev_per_atom": -3.403, "static_dielectric_constant": 23.576, "refractive_index": 2.202, "tauc_gap_ev": 4.54, "bulk_modulus_gpa": 134.425, "shear_modulus_gpa": 54.969, "electronic_dielectric_constant": 4.67, "hse06_gap_between_levels_at_gamma_ev": 4.28, "failures": [], "structure_from_the_learned_potential": {"cubic_cell_side_angstrom": 10.455, "positions_angstrom": {"Al": [[9.788, 5.688, 4.874], [10.057, 5.851, 1.574], [5.687, 2.618, 1.109], [4.657, 1.01, 2.866], [7.762, 5.645, 8.069]], "O": [[3.803, 4.477, 4.81], [9.03, 9.265, 9.967], [3.94, 2.223, 1.808], [2.807, 2.525, 6.456], [6.203, 5.97, 9.059], [9.034, 2.405, 2.666], [3.639, 7.758, 8.622], [8.76, 5.763, 9.733], [6.182, 7.178, 1.446], [2.932, 4.818, 1.787], [9.323, 5.27, 6.74], [2.899, 0.884, 8.402], [9.321, 9.193, 3.539], [1.645, 0.913, 0.54], [4.245, 6.346, 3.327], [8.48, 4.647, 1.666], [5.714, 1.543, 6.44], [4.46, 9.671, 3.073], [7.113, 9.44, 1.958], [5.05, 3.873, 7.359], [1.556, 0.768, 3.075], [2.293, 3.023, 9.993], [3.534, 9.501, 6.211], [3.897, 1.609, 4.393], [1.212, 9.182, 9.096], [2.1, 7.886, 3.876], [0.316, 4.236, 0.923], [3.759, 5.583, 10.131], [0.121, 5.889, 3.252], [8.243, 1.651, 5.012], [7.87, 3.854, 8.194], [1.082, 8.967, 1.1], [8.916, 7.246, 1.494], [9.898, 0.289, 1.759], [9.893, 1.941, 10.427], [6.677, 5.924, 6.47], [0.292, 4.114, 8.81], [0.206, 0.804, 8.377], [5.387, 0.718, 8.914], [0.919, 10.4, 5.341], [3.616, 9.62, 10.31], [4.206, 6.673, 6.06], [8.037, 1.561, 7.579], [1.35, 6.595, 9.18], [1.35, 3.306, 3.515], [8.734, 7.133, 4.834], [3.766, 7.652, 1.136], [6.071, 8.742, 9.837], [0.548, 7.671, 6.827], [1.303, 6.483, 0.985], [8.838, 4.175, 4.555], [5.806, 4.31, 1.802], [8.8, 9.602, 6.628], [2.563, 4.785, 8.067], [1.102, 5.385, 5.42], [6.162, 9.363, 6.976], [7.145, 9.909, 4.551], [6.482, 1.981, 2.763], [8.103, 7.432, 8.057], [7.007, 5.697, 3.532], [5.35, 0.545, 1.056], [4.836, 2.954, 9.996], [0.316, 2.598, 6.339], [6.024, 7.661, 4.597], [6.175, 3.754, 4.78], [7.216, 2.666, 0.046]], "Ta": [[7.289, 0.405, 6.228], [5.532, 5.681, 4.868], [0.032, 10.43, 10.245], [1.858, 4.877, 10.177], [2.202, 7.978, 10.298], [7.597, 3.769, 3.106], [4.609, 5.775, 1.455], [5.245, 9.056, 1.027], [4.547, 2.908, 5.714]], "Zr": [[4.449, 5.895, 8.093], [7.509, 7.921, 6.241], [0.565, 2.193, 1.813], [0.782, 9.359, 3.123], [4.333, 9.654, 8.085], [8.92, 3.719, 10.17], [3.595, 1.294, 10.363], [7.812, 7.614, 10.143], [1.726, 1.81, 4.824], [7.706, 7.745, 3.055], [1.551, 2.396, 8.132], [6.185, 2.501, 8.595], [8.886, 3.126, 6.406], [3.93, 8.399, 4.669], [0.796, 5.766, 7.386], [0.322, 9.57, 7.062], [2.145, 5.455, 3.633], [8.189, 0.492, 3.008]]}}, "structure_relaxed_by_dft": {"cubic_cell_side_angstrom": 10.431, "positions_angstrom": {"Al": [[9.769, 5.69, 4.862], [10.012, 5.851, 1.573], [5.67, 2.617, 1.114], [4.633, 1.004, 2.859], [7.74, 5.631, 8.07]], "O": [[3.817, 4.454, 4.794], [9.016, 9.247, 9.925], [3.908, 2.232, 1.819], [2.794, 2.532, 6.428], [6.191, 5.93, 9.079], [9.035, 2.409, 2.643], [3.644, 7.727, 8.604], [8.767, 5.761, 9.718], [6.141, 7.182, 1.491], [2.906, 4.816, 1.759], [9.281, 5.267, 6.727], [2.908, 0.908, 8.375], [9.312, 9.176, 3.504], [1.66, 0.887, 0.524], [4.223, 6.317, 3.321], [8.45, 4.649, 1.663], [5.699, 1.514, 6.438], [4.456, 9.639, 3.054], [7.1, 9.445, 1.926], [5.04, 3.851, 7.352], [1.573, 0.777, 3.048], [2.271, 3.016, 10.013], [3.462, 9.481, 6.214], [3.889, 1.583, 4.391], [1.236, 9.172, 9.051], [2.105, 7.876, 3.863], [0.3, 4.236, 0.94], [3.747, 5.571, 10.101], [0.127, 5.883, 3.244], [8.203, 1.64, 4.979], [7.856, 3.845, 8.185], [1.078, 8.951, 1.077], [8.869, 7.231, 1.515], [9.898, 0.302, 1.738], [9.889, 1.944, 10.382], [6.628, 5.909, 6.484], [0.29, 4.115, 8.807], [0.219, 0.805, 8.335], [5.382, 0.712, 8.906], [0.895, 10.378, 5.298], [3.617, 9.597, 10.276], [4.176, 6.657, 6.046], [8.027, 1.553, 7.556], [1.369, 6.582, 9.135], [1.366, 3.313, 3.505], [8.702, 7.118, 4.817], [3.741, 7.635, 1.132], [6.056, 8.715, 9.819], [0.533, 7.638, 6.799], [1.266, 6.483, 0.957], [8.832, 4.176, 4.537], [5.792, 4.299, 1.806], [8.782, 9.569, 6.63], [2.555, 4.738, 8.052], [1.097, 5.356, 5.412], [6.124, 9.333, 6.933], [7.163, 9.82, 4.532], [6.468, 1.978, 2.763], [8.066, 7.417, 8.052], [6.984, 5.679, 3.534], [5.326, 0.572, 1.052], [4.825, 2.967, 9.974], [0.304, 2.596, 6.319], [5.993, 7.633, 4.589], [6.185, 3.723, 4.794], [7.199, 2.649, 0.058]], "Ta": [[7.295, 0.391, 6.208], [5.515, 5.647, 4.855], [0.045, 10.411, 10.21], [1.849, 4.868, 10.168], [2.204, 7.958, 10.257], [7.585, 3.752, 3.101], [4.6, 5.774, 1.445], [5.226, 9.048, 1.033], [4.548, 2.872, 5.711]], "Zr": [[4.453, 5.863, 8.071], [7.481, 7.896, 6.236], [0.605, 2.204, 1.782], [0.796, 9.337, 3.104], [4.319, 9.636, 8.071], [8.903, 3.716, 10.16], [3.59, 1.304, 10.339], [7.808, 7.614, 10.132], [1.714, 1.801, 4.809], [7.655, 7.764, 3.081], [1.551, 2.406, 8.111], [6.184, 2.491, 8.588], [8.855, 3.134, 6.382], [3.914, 8.374, 4.683], [0.788, 5.74, 7.374], [0.346, 9.539, 7.034], [2.141, 5.412, 3.632], [8.197, 0.491, 2.988]]}}, "run_times": ["melt and quench on the learned potential PET-MAD-S 1.6 (with VASP's single points, to correct its pressure), 6 runs (98 to 101 atoms): 7,807 to 10,423 s each on 4 vCPUs (AMD EPYC).", "r²SCAN+rVV10 relaxation in VASP, 6 runs (98 to 101 atoms): 371 to 1,185 s each on 16 vCPUs (AMD EPYC, Intel Xeon).", "r²SCAN response to a field in VASP, 4 runs (98 to 101 atoms): 859 to 3,890 s each on 16 vCPUs (AMD EPYC, Intel Xeon).", "r²SCAN+rVV10 force constants in VASP, 4 runs (98 to 101 atoms): 457 to 777 s each on 16 vCPUs (AMD EPYC, Intel Xeon).", "r²SCAN+rVV10 elastic constants in VASP, 6 runs (98 to 101 atoms): 663 to 2,618 s each on 16 vCPUs (AMD EPYC, Intel Xeon).", "HSE06 levels in VASP, 4 runs (98 to 101 atoms): 157 to 268 s each on 16 vCPUs (AMD EPYC, Intel Xeon).", "r²SCAN optical spectrum in VASP, 4 runs (98 to 101 atoms): 531 to 843 s each on 16 vCPUs (AMD EPYC, Intel Xeon)."]}